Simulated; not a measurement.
{"formula": "C13H3BBr6F2N2S", "space_group": "P-1", "property": "orbital make-up of the electronic states", "method": {"name": "r²SCAN+rVV10, with Löwdin's projections of the states", "program": "our DFT code", "known_error": "In our tests on 61 crystals, our DFT code and VASP agreed within 0.05 eV on a centre and 1 point on a share nine times in ten, but another choice of orbitals often changes a share by 10 to 60% of itself, and typically moves a centre by 0.1 eV, or by 0.3 for an early metal's d and 0.7 for a metal's p."}, "notes": ["Our DFT code projects the states on free atoms' orbitals, made orthogonal by Löwdin's method, and our own script averages over energy, so counts and shares are approximate.", "A shell's centre is the mean energy of the middle 80% of its filled states, over all its element's atoms, and its marks are the means around their 10% and 90% points. Its count includes its share of the bonds, so a formally empty shell has one too.", "Energies are from the valence-band top, and states are counted down to −12 eV. A shell may have gaps between its marks, so its centre is a mean and needn't be a level. Weight in a distant band can pull a mark far out, and the centre too.", "The shares of the highest filled and the lowest empty state are means over any states that are degenerate with them. Those within 0.3 eV can differ, since a flatter band nearby can outweigh that state.", "The rest of the states lies in shells that aren't named, such as most elements' outer s, or in no orbital, as between the atoms.", "These states are calculated without spin–orbit coupling, which would split Br 4p."], "caution": "Some of these results are doubtful; see the notes after them.", "structure": {"cell": {"a": 9.103, "b": 10.638, "c": 10.609, "alpha": 114.9, "beta": 99.75, "gamma": 89.88}, "sites": [["C", "2i", 0.0049, 0.2564, 0.239], ["C", "2i", 0.0432, 0.1642, 0.8625], ["C", "2i", 0.0693, 0.3087, 0.908], ["C", "2i", 0.0838, 0.924, 0.2183], ["C", "2i", 0.0897, 0.0635, 0.2418], ["C", "2i", 0.1526, 0.2897, 0.3156], ["C", "2i", 0.2059, 0.1686, 0.3174], ["C", "2i", 0.2112, 0.3455, 0.9891], ["C", "2i", 0.206, 0.8225, 0.382], ["C", "2i", 0.2117, 0.874, 0.2832], ["C", "2i", 0.2696, 0.2234, 0.9922], ["C", "2i", 0.3606, 0.8824, 0.2595], ["C", "2i", 0.4602, 0.8371, 0.3395], ["H", "2i", -0.0085, 0.3754, 0.8835], ["H", "2i", 0.3155, 0.1558, 0.3653], ["H", "2i", 0.3891, 0.9168, 0.1835], ["B", "2i", 0.1905, 0.9578, 0.8787], ["N", "2i", 0.0325, 0.8801, 0.8069], ["N", "2i", 0.1684, 0.1146, 0.9167], ["S", "2i", 0.3787, 0.788, 0.4483], ["Br", "2i", 0.0422, 0.8025, 0.4581], ["Br", "2i", 0.1252, 0.6216, 0.792], ["Br", "2i", 0.2559, 0.464, 0.3979], ["Br", "2i", 0.3141, 0.5204, 0.0724], ["Br", "2i", 0.3358, 0.1791, 0.6628], ["Br", "2i", 0.4577, 0.2075, 0.0788], ["F", "2i", 0.2416, 0.9395, 0.9995], ["F", "2i", 0.2887, 0.9096, 0.7849]], "relaxed_in": "r²SCAN+rVV10", "starting_structure": "a measured one from the Crystallography Open Database"}, "values": {"filled_shells": {"C 2p": {"electrons_per_atom": 2.6, "centre_eV": -5.45, "lower_mark_eV": -9.8, "upper_mark_eV": -1.1}, "H 1s": {"electrons_per_atom": 0.7, "centre_eV": -6.98, "lower_mark_eV": -10.4, "upper_mark_eV": -4.8}, "B 2p": {"electrons_per_atom": 1.1, "centre_eV": -7.33, "lower_mark_eV": -10.1, "upper_mark_eV": -5.4}, "N 2p": {"electrons_per_atom": 3.5, "centre_eV": -6.19, "lower_mark_eV": -10.4, "upper_mark_eV": -1.7}, "S 3p": {"electrons_per_atom": 3.7, "centre_eV": -4.16, "lower_mark_eV": -8.5, "upper_mark_eV": -1.5}, "Br 4p": {"electrons_per_atom": 4.9, "centre_eV": -3.08, "lower_mark_eV": -6.3, "upper_mark_eV": -1.4}, "F 2p": {"electrons_per_atom": 5.5, "centre_eV": -5.1, "lower_mark_eV": -7.7, "upper_mark_eV": -3.5}}, "shares_within_0.3_eV_of_the_valence_band_top_percent": {"C 2p": 65, "Br 4p": 32, "N 2p": 1, "the rest": 1}, "shares_within_0.3_eV_of_the_conduction_band_bottom_percent": {"C 2p": 79, "Br 4p": 8, "N 2p": 8, "S 3p": 2, "F 2p": 1, "B 2p": 1, "the rest": 3}, "shares_of_the_highest_filled_state_percent": {"C 2p": 65, "Br 4p": 34, "N 2p": 1, "the rest": 1}, "shares_of_the_lowest_empty_state_percent": {"C 2p": 81, "N 2p": 8, "Br 4p": 5, "S 3p": 1, "B 2p": 1, "F 2p": 1, "the rest": 3}}, "ground_state": {"method": "r²SCAN+rVV10", "program": "our DFT code", "energy_above_hull_meV_per_atom": 268, "magnetic_order": "none"}, "notes_on_the_results": {"notes": ["What a shell has below the lowest energy that is counted, as in the 2s bands of N, O and F, is left out, so its count can be short. That limit may run through a band here, so the marks and centres of H 1s, B 2p and N 2p may depend on it.", "The remaining notes are on the crystal's structure and ground state.", "In our tests on crystals of molecules, so narrow a gap in r²SCAN+rVV10 was typically 25 to 40% narrower than HSE06's, which may itself be too narrow."]}, "run_times": {"this_property": ["Our DFT code, r²SCAN+rVV10 single point with density of states (56 atoms, 3×3×3 k-mesh, 252-point k-mesh for the density of states): 3.9 min on 16 vCPUs (AMD EPYC)."]}}